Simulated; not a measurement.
{"formula": "Zr3Mn2Au", "space_group": "P4/mmm", "property": "Mössbauer parameters", "of": {"nucleus": "197Au"}, "method": {"name": "r²SCAN", "program": "dft", "known_error": "Those of linear gold(I) were 11 to 38% too small, and those of square-planar gold(III) up to 1.9 mm/s off, most of all where the measured one is near zero. These runs use the DFT code's usual PAW data, as the ground state did."}, "notes": ["The hyperfine field rests on the calculated magnetic order, leaves out its orbital and dipolar parts, which can be as large, and isn't given as a value. It has hardly been tested at this nucleus, and may be several times off.", "Spin–orbit coupling is left out, which can move the gradients at and beside Au. In our tests it moved some heavy elements' by next to nothing, and Bi's in Bi₂Se₃ by over half.", "The gradients are those of the magnetic state, whose order, uneven filling of the orbitals or slight distortion can give a site a gradient or an asymmetry that the structure's symmetry forbids.", "The line was fitted to shifts from −1.47 to +2.45 mm/s, so one outside that range may be further off.", "The remaining notes are on the crystal's structure and ground state.", "r²SCAN can give a metal moments that are too large, or that the real one lacks, and can choose the wrong order.", "r²SCAN's large moments on Mn made several metals' volumes over 5% too large in our tests."], "caution": "The crystal's structure or ground state is in some doubt; see the notes after the results.", "structure": {"cell": {"a": 3.145, "c": 11.689}, "sites": [["Zr", "1a", 0, 0, 0], ["Zr", "2g", 0, 0, 0.328], ["Mn", "2h", 0.5, 0.5, 0.1654], ["Au", "1d", 0.5, 0.5, 0.5]], "relaxed_in": "r²SCAN", "starting_structure": "a guess, made by putting other elements into a known structure and scaling its cell"}, "values": {"sites": {"Au": {"isomer_shift_mm_per_s": null, "quadrupole_splitting_mm_per_s": -2.47, "Vzz_1e21_V_per_m2": -23.2, "asymmetry": 0, "Vzz_axis": "along c", "contact_hyperfine_field_T": null}}}, "ground_state": {"method": "r²SCAN", "program": "dft", "energy_above_hull_meV_per_atom": 96, "magnetic_order": "ferrimagnetic"}, "notes_on_the_results": {"notes": ["The parameters are for atoms at rest. Velocities are for the γ ray of 77.3 keV. The splitting has the sign of eQVzz, for the ground level's tabulated quadrupole moment Q of +547 mb (Stone, IAEA, INDC(NDS)-0833, 2021).", "At Au the isomer shift comes out as +4.97 mm/s.", "At Au the calculation gives a contact hyperfine field of +60.5 T, counted as positive along the crystal's net spin moment.", "By Löwdin's projections in the DFT code, Au's d orbitals hold 9.57 electrons, and dxy + dx²−y² − (dxz + dyz)/2 − dz² is +0.03, with z along the axis of Vzz. These counts move charge from anions to cations, so they compare only between sites with like neighbours, and to about 0.03 electron. A positive imbalance makes Vzz more positive, but uneven p orbitals, which aren't counted, often outweigh it.", "The isomer shift is against a source in Pt, from the density at the nucleus by a straight line that is fitted to the measured shifts of 12 sites. It misses those by nearly a fifth of their range, so the shift isn't given as a value.", "The remaining notes are on the crystal's structure and ground state.", "The crystal's relaxation moved far from the starting structure."]}, "run_times": {"this_property": ["r²SCAN single point with electric field gradients (6 atoms, 3,240 k-points, spin-polarised): 2.7 min on 4 vCPUs (Intel Xeon).", "r²SCAN single point with electric field gradients on a coarser k-mesh as a check (6 atoms, 1,568 k-points, spin-polarised): 52 s on 4 vCPUs (Intel Xeon).", "r²SCAN single point (6 atoms, 968 k-points, spin-polarised): 83 s on 4 vCPUs (AMD EPYC).", "Together these used 20 vCPU-minutes."]}}